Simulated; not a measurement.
{"formula": "UB2C", "space_group": "R-3m", "property": "plasma frequency and Fermi velocity", "method": {"name": "r²SCAN", "program": "The DFT code and BoltzTraP2 26.3.1", "known_error": "In our tests on 28 metals, its plasma frequencies missed the measured ones by 13% in the median and were mostly too high, most of all in the magnets Fe and FeSn, at 1.7 and 2.6 times the measured."}, "notes": ["BoltzTraP2 interpolated the bands from 182 irreducible k-points. The sums over the Fermi surface are at 300 K, without spin–orbit coupling. The plasma frequency is Drude's, unscreened. All electrons are taken to have one mean free path λ, which isn't calculated. Correlations that make electrons heavier are left out.", "In reality an actinide's 5f bands are much changed by spin–orbit coupling and by correlation, which are left out, so these figures are only a rough guide wherever those bands reach the Fermi level.", "These are the figures of the magnetic order that is given, and can change much with that order.", "The remaining notes are on the crystal's structure and ground state.", "A partly filled 5f shell has several states in r²SCAN, and a calculation can end in one that is up to 0.1 eV per atom above the lowest, with another gap and another ranking of the magnetic orders. In our tests, r²SCAN's volumes for metals with moments on uranium ran from 4% too small to 7% too large. In our tests against measurement, r²SCAN bound uranium's carbides too weakly, by 0.05 to 0.3 eV per atom, and most where they have least carbon.", "DFT can miss strong correlation in the 5f bands of uranium, so the real states at the Fermi level may be quite different.", "r²SCAN can give a metal moments that are too large, or that the real one lacks, and can choose the wrong order."], "caution": "The crystal's structure or ground state is in some doubt; see the notes after the results.", "values": {"plasma_frequency_eV": 1.82, "rms_fermi_velocity_1e5_m_per_s": 2.3, "resistivity_times_mean_free_path_1e-16_ohm_m2": 38.0, "lowest_plasma_frequency_eV": 1.73, "highest_plasma_frequency_eV": 1.86, "resistivity_times_mean_free_path_along_best_axis_1e-16_ohm_m2": 37.1, "resistivity_times_mean_free_path_along_worst_axis_1e-16_ohm_m2": 40.1, "spin_polarisation_of_current_percent": -31}, "structure": {"cell": {"a": 6.573, "c": 10.878}, "sites": [["U", "3a", 0, 0, 0], ["U", "6c", 0, 0, 0.3106], ["B", "18g", 0.2725, 0, 0.5], ["C", "9d", 0.5, 0, 0.5]], "relaxed_in": "r²SCAN", "starting_structure": "a calculated one from the Materials Project"}, "ground_state": {"method": "r²SCAN", "program": "dft", "energy_above_hull_meV_per_atom": 1, "magnetic_order": "ferrimagnetic", "kind_of_order_is_decided_in_this_method": false}, "notes_on_the_results": {"notes": ["The plasma frequency is 1.86 eV in the ab plane and 1.73 along c, with a root mean square of 1.82.", "The resistivity times λ is 37.1 × 10⁻¹⁶ Ω m² in the ab plane and 40.1 along c, with a harmonic mean of 38.0.", "The mean plasma frequency is 1.07 eV for the majority spin and 1.47 eV for the minority spin, which add in squares. In these sums the two spins have 0.15 and 0.13 states per eV and atom, with root-mean-square velocities of 1.84 and 2.73 × 10⁵ m/s. With one relaxation time, the current's spin polarisation is 31%, in favour of the minority spin.", "The remaining notes are on the crystal's structure and ground state.", "The ground state's moments on uranium are the spins alone, without the orbital moments that spin–orbit coupling brings. The real moments on uranium, and their order, may be quite different, and in many such metals they vanish.", "The magnetic order is undecided, since most of the net moment is that of U spins, alone or in chains or layers, on which the other spins' couplings largely cancel, and no order was obtained that differs only in that these alternate.", "Spin–orbit coupling takes the ground state's density of states at the Fermi level from 0.27 to 0.47 per eV per atom."]}, "run_times": {"this_property": ["r²SCAN single point with band energies, 3 runs (12 atoms, 864 k-points, spin-polarised): from 76 s (bands at 182 k-points) to 82 s (bands at 320 k-points) on 16 vCPUs (AMD EPYC), summing to 3.9 min.", "BoltzTraP2, band interpolation and Boltzmann transport, 2 runs (12 atoms): 6 s (11 bands, 85 irreducible k-points) and 6 s (12 bands, 182 irreducible k-points) on 4 vCPUs (Intel Xeon).", "Together these used 64 vCPU-minutes."]}}